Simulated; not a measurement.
{"formula": "NH4HCO2", "space_group": "Pc", "property": "refractive index and optical absorption", "method": {"name": "r²SCAN+rVV10 by independent particles, moved to HSE06's gap, without excitons, local fields, phonons or spin–orbit coupling", "program": "dft", "known_error": "In our tests on three crystals of molecules or rare-gas atoms the refractive index was 6 to 9% too high, partly because their relaxed cells are denser than the measured ones."}, "notes": ["Local fields, which are strong in a molecule or a molecular ion, would lower the index most along its bonds, and can halve the birefringence, though they hardly changed a carbonate's.", "The onsets rest on HSE06's gap, which is too narrow in such crystals, and leave out excitons, which lower a real edge and so take back much of that error, or reverse it. In our two tests, that gap lay 0.3 and 0.4 eV above the measured edge of absorption.", "Coordinates of k are in the reciprocal axes of the conventional cell.", "The remaining notes are on the crystal's structure and ground state.", "In a crystal of molecules, the gap in r²SCAN+rVV10 was typically 35 to 45% narrower than by G₀W₀ in our tests."], "structure": {"cell": {"a": 3.577, "b": 4.654, "c": 9.025, "beta": 89.22}, "sites": [["C", "2a", 0, 0.1224, 0], ["H", "2a", 0.0095, 0.06, 0.4209], ["H", "2a", 0.3196, 0.4042, 0.2006], ["H", "2a", 0.334, 0.237, 0.6708], ["H", "2a", 0.6471, 0.3917, 0.7875], ["H", "2a", 0.6713, 0.4607, 0.603], ["O", "2a", 0.0797, 0.0719, 0.1328], ["O", "2a", 0.9093, 0.3646, 0.9499], ["N", "2a", 0.493, 0.4194, 0.6919]], "relaxed_in": "r²SCAN+rVV10", "starting_structure": "a calculated one from the Materials Project"}, "values": {"refractive_index_at_long_wavelengths": 1.51, "electronic_permittivity": 2.29, "refractive_index_at_589_nm": 1.53, "refractive_index_at_589_nm_by_polarisation": {"at 20° from a": 1.42, "along b": 1.56, "at 19° from c": 1.59}, "birefringence_at_long_wavelengths": 0.163, "birefringence_at_589_nm": 0.172, "abbe_number": 63, "onset_of_direct_absorption_at_1_per_μm_eV": 6.87, "onset_above_band_gap_eV": 0.48, "onset_of_direct_absorption_at_10_per_μm_eV": 7.53, "direct_absorption_at_589_nm_per_μm": 0, "efficiency_of_an_ideal_solar_cell_0.5_μm_thick_by_direct_absorption_percent": 0.0}, "ground_state": {"method": "r²SCAN+rVV10", "program": "dft", "energy_above_hull_meV_per_atom": 56, "magnetic_order": "none"}, "notes_on_the_results": {"notes": ["Every transition is moved up by 1.37 eV, which makes the least direct gap 6.46 eV, as in HSE06. The band gap in HSE06 is 6.39 eV, and without phonons nothing is absorbed between the two.", "The transition across r²SCAN+rVV10's least direct gap, at the zone-boundary point k = (0.5, 0.5, 0), is forbidden or nearly so: its Kane energy 2|p|²/m is under 0.01 eV. No transition at that point up to 3.0 eV higher has a mean Kane energy of 1 eV.", "Direct absorption that is under 1 per μm, but can still matter in a thick piece, begins at the least direct gap of 6.46 eV.", "Some polarisation reaches 1 per μm at 6.76 eV, and at 7.11 eV all of them do, a spread of 0.35 eV. The first polarisation lies at 28° from c and the last at 13° from a, 75° apart.", "Up to 13 eV, the mean ε₂, smoothed by 0.1 eV, has peaks of 3.5 at 8.3 eV, 1.0 at 9.4 eV and 2.4 at 11.4 eV."]}, "run_times": {"this_property": ["HSE06 single point with band energies (18 atoms, 32 k-points, bands at 4 k-points): 16 s on 16 vCPUs (AMD EPYC).", "r²SCAN+rVV10 single point with independent-particle optics (18 atoms, 120 k-points, 60-point k-mesh for the optics, 66 bands, k·p interpolation between the k-points): 31 s on 4 vCPUs (AMD EPYC).", "r²SCAN+rVV10 single point with independent-particle optics (18 atoms, 120 k-points, 1 k-point for the optics, 29 empty bands): 22 s on 4 vCPUs (AMD EPYC).", "Together these used 7.8 vCPU-minutes."]}}